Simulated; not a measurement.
{"formula": "BiSb3Te3S3", "space_group": "Cm", "property": "Seebeck coefficient against doping and temperature", "of": {"carriers": "electrons"}, "method": {"name": "Boltzmann equation at a constant relaxation time, on r²SCAN's bands with spin–orbit coupling and without rVV10", "program": "The DFT code and BoltzTraP2 26.3.1", "known_error": "In our tests on six undoped semimetals at 300 K, it had the wrong sign in four, and missed the measured coefficients by 9 to 177 μV/K. In later tests with the DFT code on ScAs and WSi₂, whose bands overlap by over 1 eV, it had the right signs, and missed their small coefficients by up to 7 μV/K. In our tests on 18 doped crystals with gaps under 1 eV in r²SCAN, it missed 76 measured coefficients by 24 μV/K in the median, and nine in ten by under 100. Our checks add no k-points between the lines that a note describes, so a value can occasionally be off by several times what they show, above all where many bands cross near an edge, as in a supercell."}, "notes": ["The undoped values hang on the gap, and the coefficient above all on the assumption that electrons and holes have the same relaxation time.", "Each mass is that of one parabolic band with as many electrons and the same conductivity or Seebeck coefficient. Those are of the electrons alone, and count the undoped crystal's own among them.", "The values without an axis are for grains of all orientations side by side. In so low a symmetry the axes are the conductivity's principal ones, which are found anew at each doping and temperature.", "While one sign of carrier conducts, the coefficient depends on how the relaxation time changes with energy, and not on its length. The second set of values has scattering in proportion to the density of states, which in doped crystals missed measurements by more, nearly always falling short, and sometimes had the wrong sign.", "Doping only moves the Fermi level in the static crystal's bands, which is crude at 10²¹ per cm³. Phonon drag and polarons are left out, and whether the crystal can be so doped or so heated isn't calculated.", "The remaining notes are on the crystal's structure and ground state.", "The ground state's two gaps alone don't show whether spin–orbit coupling has inverted the bands.", "Without spin–orbit coupling, the gap in r²SCAN+rVV10 of a compound of Pb, Bi or Po can be far wider than the real one, as it is in PbTe and Bi₂Te₃.", "With spin–orbit coupling a gap in r²SCAN+rVV10 is usually too narrow, unless the bands are inverted, so it needn't be nearer the real one than the gap without."], "caution": "Some of these results are doubtful; see the notes after them.", "values": {"net_doping_per_cm3": [1e+18, 1e+19, 1e+20, 1e+21], "seebeck_coefficient_microvolt_per_K": {"300 K": [-240, -113, -50, null], "600 K": [-99, -195, -100, null], "900 K": [-33, -144, -152, null]}, "seebeck_coefficient_with_scattering_by_density_of_states_microvolt_per_K": {"300 K": [-151, -33, -6, null], "600 K": [-44, -82, -11, null], "900 K": [-23, -56, -27, null]}, "seebeck_coefficient_by_axis_microvolt_per_K": {"best conducting": {"300 K": [-242, -114, -52, null], "600 K": [-117, -200, -100, null], "900 K": [-56, -158, -148, null]}, "second": {"300 K": [-244, -114, -50, null], "600 K": [-134, -199, -96, null], "900 K": [-68, -167, -146, null]}, "third": {"300 K": [-208, -94, -20, null], "600 K": [103, -135, -126, null], "900 K": [162, 34, -225, null]}}, "conductivity_over_relaxation_time_1e18_per_ohm_m_s": {"300 K": [0.21, 1.5, 8.6, null], "600 K": [0.43, 1.3, 7.9, null], "900 K": [1.3, 1.6, 7.0, null]}, "conductivity_over_relaxation_time_by_axis_1e18_per_ohm_m_s": {"best conducting": {"300 K": [0.33, 2.5, 15, null], "600 K": [0.68, 2.1, 13, null], "900 K": [2.0, 2.5, 12, null]}, "second": {"300 K": [0.24, 1.8, 10, null], "600 K": [0.47, 1.5, 9.3, null], "900 K": [1.3, 1.7, 8.1, null]}, "third": {"300 K": [0.049, 0.3, 0.93, null], "600 K": [0.14, 0.24, 1.0, null], "900 K": [0.47, 0.42, 1.3, null]}}, "undoped_seebeck_coefficient_microvolt_per_K": {"300 K": -29, "600 K": -22, "900 K": -16}, "undoped_seebeck_coefficient_with_scattering_by_density_of_states_microvolt_per_K": {"300 K": -3, "600 K": -7, "900 K": -18}, "undoped_seebeck_coefficient_by_axis_microvolt_per_K": {"best conducting": {"300 K": -46, "600 K": -43, "900 K": -40}, "second": {"300 K": -67, "600 K": -57, "900 K": -51}, "third": {"300 K": 133, "600 K": 151, "900 K": 173}}, "undoped_conductivity_over_relaxation_time_1e18_per_ohm_m_s": {"300 K": 0.043, "600 K": 0.4, "900 K": 1.2}, "undoped_conductivity_over_relaxation_time_by_axis_1e18_per_ohm_m_s": {"best conducting": {"300 K": 0.066, "600 K": 0.62, "900 K": 1.9}, "second": {"300 K": 0.045, "600 K": 0.42, "900 K": 1.3}, "third": {"300 K": 0.018, "600 K": 0.16, "900 K": 0.49}}, "undoped_carriers_of_each_sign_per_cm3": {"300 K": 1.1e+17, "600 K": 1.6e+18, "900 K": 7.2e+18}, "fermi_level_above_the_conduction_band_bottom_eV": {"300 K": [0.0, 0.09, 0.26, null], "600 K": [-0.04, 0.05, 0.24, null], "900 K": [-0.05, 0.0, 0.2, null]}, "conductivity_mass_in_electron_masses": {"300 K": [0.14, 0.18, 0.33, null], "600 K": [0.21, 0.23, 0.36, null], "900 K": [0.29, 0.3, 0.4, null]}, "seebeck_mass_in_electron_masses": {"300 K": [0.14, 0.19, 0.36, null], "600 K": [0.22, 0.24, 0.39, null], "900 K": [0.32, 0.33, 0.46, null]}, "highest_power_factor_over_relaxation_time_1e10_W_per_m_K2_s": {"300 K": 4.6, "600 K": 17, "900 K": 31}, "doping_at_that_power_factor_per_cm3": {"300 K": 6e+20, "600 K": 7e+20, "900 K": 9e+20}, "seebeck_coefficient_at_that_power_factor_microvolt_per_K": {"300 K": -40, "600 K": -75, "900 K": -96}, "with_a_coefficient_of_at_least_100_microvolt_per_K": {"highest_power_factor_over_relaxation_time_1e10_W_per_m_K2_s": {"300 K": 2.0, "600 K": 7.8, "900 K": 30}, "doping_at_that_power_factor_per_cm3": {"300 K": 1e+19, "600 K": 1e+20, "900 K": 7e+20}, "seebeck_coefficient_at_that_power_factor_microvolt_per_K": {"300 K": -101, "600 K": -101, "900 K": -101}}, "gap_of_these_bands_eV": 0.12}, "structure": {"cell": {"a": 20.288, "b": 4.116, "c": 7.189, "beta": 97.54}, "sites": [["Bi", "2a", 0, 0, 0], ["Sb", "2a", 0.1739, 0, 0.3884], ["Sb", "2a", 0.4909, 0, 0.5049], ["Sb", "2a", 0.6637, 0, 0.9106], ["Te", "2a", 0.4063, 0, 0.7968], ["Te", "2a", 0.757, 0, 0.5866], ["Te", "2a", 0.9064, 0, 0.3058], ["S", "2a", 0.0842, 0, 0.715], ["S", "2a", 0.2341, 0, 0.0977], ["S", "2a", 0.5848, 0, 0.1845]], "relaxed_in": "r²SCAN+rVV10", "starting_structure": "a calculated one, made by putting other elements into a structure from the Materials Project or the Crystallography Open Database and relaxing it with the learned potential PET-OMat"}, "ground_state": {"method": "r²SCAN+rVV10", "program": "dft", "energy_above_hull_meV_per_atom": 31, "magnetic_order": "none"}, "notes_on_the_results": {"notes": ["The undoped crystal's own electrons and holes change the coefficient by 10 μV/K or more up to 10¹⁹ per cm³ at 600 K and up to 10¹⁹ at 900 K, and the second set's often at heavier doping and lower temperature too. Those values hang on the gap, and on giving electrons and holes the same relaxation time. r²SCAN usually makes a gap too narrow. HSE06 gives these bands a gap of 0.27 eV.", "The bands have a gap of 0.12 eV, against a gap of 0.36 eV without spin–orbit coupling. A narrow gap or an overlap can change much with the method, and these results with it.", "Within 0.3 eV of their bottom, the conduction bands have minima at Γ (one valley).", "The sums count the calculated bands' states within 1.2 eV of the band edges, with BoltzTraP2's limit on the Fermi function's argument (fd._FD_XMAX) set to 60. For the second set, our script finds the mean squared velocity at each energy in bins of 0.005 meV, on up to eight randomly shifted k-meshes.", "BoltzTraP2 interpolated the bands from 1,236 k-points that symmetry leaves distinct, and misses further points near the edges by about 1 meV. The crystal's lattice planes lie up to 10.1 Å apart, so each k-point near a band edge was put on a line of 16 across the zone, at right angles to those planes. As a check, the sums were repeated with lines of half as many, and with a Fourier series that is smoother from one line to the next, and on a coarser mesh of the interpolated bands, each time with other random shifts. That changes the given tables of Seebeck coefficients and conductivities by 1% or less, with a coefficient's size taken as at least 86 μV/K and at most 500.", "A null Seebeck coefficient at one doping is where the Fermi level would lie over 0.5 eV beyond the gap, which wasn't calculated.", "The highest power factor is sought among the dopings of 10¹⁷ to 10²¹ per cm³ that give the coefficient the carriers' own sign, and leave the Fermi level within 0.5 eV of the gap. At 300, 600 and 900 K it is still rising at one of those limits. At 300, 600 and 900 K its coefficient is under 100 μV/K in size, so the carriers' own conduction of heat would leave a poor thermoelectric.", "The remaining notes are on the crystal's structure and ground state.", "The crystal's relaxation moved far from the starting structure."]}, "run_times": {"this_property": ["r²SCAN single point, 2 runs (10 atoms): 13 s (36 k-points) and 34 s (144 k-points) on 4 vCPUs.", "r²SCAN single point with band energies (10 atoms, 100 k-points, bands at 127 k-points): 41 s on 4 vCPUs (AMD EPYC 9R45).", "r²SCAN single point with band energies (10 atoms, 100 k-points, bands at 5 k-points): 3 s on one H100 GPU.", "r²SCAN+SOC single point with band energies, 4 runs (10 atoms, 80 k-points): from 78 s (bands at 46 k-points) to 1.8 min (bands at 50 k-points) on 16 vCPUs (Intel Xeon), summing to 5.7 min.", "r²SCAN+SOC single point with band energies, 4 runs (10 atoms, 80 k-points): from 5.5 min (bands at 244 k-points) to 10 min (bands at 245 k-points) on 16 vCPUs (Intel Xeon), summing to 28 min.", "BoltzTraP2, band interpolation and Boltzmann transport, 4 runs (10 atoms, 14 bands): from 43 s (743 irreducible k-points) to 71 s (1,236 irreducible k-points) on 4 vCPUs, summing to 3.8 min.", "BoltzTraP2, band interpolation and search for valleys (10 atoms, 14 bands, 265 irreducible k-points): 10 s on 4 vCPUs (Intel Xeon).", "Together these used 9.4 vCPU-hours and 3 s of an H100."]}}